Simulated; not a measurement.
{"formula": "PtGe", "space_group": "Pnma", "property": "Seebeck coefficient against doping and temperature", "of": {"carriers": "electrons"}, "method": {"name": "Boltzmann equation at a constant relaxation time, on HSE06's bands with spin–orbit coupling, as our own script fitted them to its levels and r²SCAN's", "program": "The DFT code and BoltzTraP2 26.3.1", "known_error": "In our tests on five undoped semimetals at 300 K, it had the wrong sign in two, and missed the measured coefficients by 8 to 79 μV/K, while it gave another, Fe₂VAl, a false gap of about 1 eV. In later tests with the DFT code on ScAs and WSi₂, whose bands overlap by over 1 eV, it had the right signs, and missed their small coefficients by up to 7 μV/K. Our only test on a doped crystal whose bands overlap by over 0.1 eV in r²SCAN was Cu₃SbSe₄, which is really a semiconductor, and there it missed measured coefficients by up to 370 μV/K."}, "notes": ["Each mass is that of one parabolic band with as many electrons and the same conductivity or Seebeck coefficient. Those are of the electrons alone, and count the undoped crystal's own among them.", "The values without an axis are for grains of all orientations side by side.", "While one sign of carrier conducts, the coefficient depends on how the relaxation time changes with energy, and not on its length. The second set of values has scattering in proportion to the density of states, which in doped crystals missed measurements by more, nearly always falling short, and sometimes had the wrong sign. Among undoped semimetals it had the measured sign in CoSi, NbP, NbAs, TaAs and ScAs, but on r²SCAN's bands not in Fe₂VAl.", "Doping only moves the Fermi level in the static crystal's bands, which is crude at 10²¹ per cm³. Phonon drag and polarons are left out, and whether the crystal can be so doped or so heated isn't calculated."], "caution": "Some of these results are doubtful; see the notes after them.", "values": {"seebeck_coefficient_microvolt_per_K": null}, "structure": {"cell": {"a": 5.777, "b": 3.712, "c": 6.125}, "sites": [["Pt", "4c", 0.003, 0.25, 0.1935], ["Ge", "4c", 0.3131, 0.25, 0.9129]], "relaxed_in": "r²SCAN", "starting_structure": "a measured one from the Crystallography Open Database"}, "ground_state": {"method": "r²SCAN", "program": "dft", "energy_above_hull_meV_per_atom": 0, "magnetic_order": "none"}, "notes_on_the_results": {"notes": ["The interpolation misses further points by about 40 meV and puts a band edge 40 meV beyond every calculated level, which is more than our check allows. So the figures are only a guide, and aren't counted as this crystal's values.", "The bands are r²SCAN's, corrected by a fit to HSE06's own levels at 54 k-points. Near the edges the fit misses a point that is left out of it by about 11 meV, on average.", "The bands have an overlap of 2.01 eV, against an overlap of 1.70 eV in r²SCAN with spin–orbit coupling. A narrow gap or an overlap can change much with the method, and these results with it. HSE06 was made self-consistent on a thin k-mesh, which can widen a narrow gap by about 0.05 eV.", "Within 0.3 eV of their bottom, the conduction bands have minima at a point near k = (0.01, 0.4, 0.07) (4 valleys). Here k is in the reciprocal axes of the conventional cell. Valleys with a barrier of under 15 meV between them count as one.", "BoltzTraP2 interpolated the bands from 841 k-points that symmetry leaves distinct, and misses further points in and around the overlap by about 40 meV.", "If the real crystal has a gap, even HSE06 may leave it too narrow or closed, since the structure was relaxed without one, which can move the bonds that set it.", "The undoped crystal's own electrons and holes change the coefficient by 10 μV/K or more up to 10²¹ per cm³ at 300 K, up to 10²¹ at 600 K and up to 10²¹ at 900 K, and the second set's often at heavier doping and lower temperature too. Those values hang on the overlap, and on giving electrons and holes the same relaxation time.", "The undoped values hang on the overlap, and the coefficient above all on the assumption that electrons and holes have the same relaxation time.", "The highest power factor is sought among the dopings of 10¹⁷ to 10²¹ per cm³ that give the coefficient the carriers' own sign, and leave the Fermi level within 0.5 eV of the overlap. At 300, 600 and 900 K it is still rising at one of those limits. At 300, 600 and 900 K its coefficient is under 100 μV/K in size, so the carriers' own conduction of heat would leave a poor thermoelectric."]}, "run_times": {"this_property": ["r²SCAN+SOC single point with band energies, 14 runs (8 atoms, 400 k-points): from 13 s (bands at 12 k-points) to 29 s (bands at 85 k-points) on 16 vCPUs (AMD EPYC), summing to 5.2 min.", "Gaussian-process model of a hybrid's correction to the bands, 4 runs: 1 s each on 4 vCPUs (Intel Xeon), summing to 4 s.", "HSE06+SOC single point with band energies, 3 runs (8 atoms, 45 k-points, light settings): from 4.6 min (bands at 12 k-points) to 7.8 min (bands at 18 k-points) on 16 vCPUs (AMD EPYC), summing to 18 min.", "BoltzTraP2, band interpolation and Boltzmann transport (8 atoms, 10 bands, 841 irreducible k-points): 31 s on 4 vCPUs (Intel Xeon).", "BoltzTraP2, band interpolation and search for valleys (8 atoms, 10 bands, 841 irreducible k-points): 26 s on 4 vCPUs (Intel Xeon).", "Together these used 6.2 vCPU-hours."]}}